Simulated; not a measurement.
{"formula": "Ta5Nb5Rh2", "space_group": "C2/m", "property": "electric field gradients and quadrupole couplings", "method": {"name": "r²SCAN", "program": "dft", "known_error": "In our tests on 74 crystals, 83 quadrupole couplings of various elements lay typically 10% from the measured ones, and within 25% four times in five, though small ones can be far off."}, "notes": ["The gradients are for atoms at rest. Vzz is the tensor's principal value of largest size. A coupling is the size of eQVzz/h, for the isotope's tabulated quadrupole moment Q (Stone, IAEA, INDC(NDS)-0833, 2021). A site's number counts its element's sites in the structure's order.", "Spin–orbit coupling is left out, which can move the gradients at and beside Ta. In our tests it moved some heavy elements' by next to nothing, and Bi's in Bi₂Se₃ by over half."], "caution": "Some of these results are doubtful; see the notes after them.", "values": {"sites": {"Ta1": {"Vzz_1e21_V_per_m2": -29.6, "asymmetry": 0.13, "isotope": "181Ta", "quadrupole_coupling_size_MHz": 2269, "highest_NQR_line_MHz": 485}, "Ta2": {"Vzz_1e21_V_per_m2": -4.31, "asymmetry": 0.45, "isotope": "181Ta", "quadrupole_coupling_size_MHz": 330, "highest_NQR_line_MHz": 69.3}, "Ta3": {"Vzz_1e21_V_per_m2": 13.3, "asymmetry": 0.38, "isotope": "181Ta", "quadrupole_coupling_size_MHz": 1021, "highest_NQR_line_MHz": 216}, "Nb1": {"Vzz_1e21_V_per_m2": 10.9, "asymmetry": 0.45, "Vzz_axis": "at 50° to its shortest bond (to Nb)", "isotope": "93Nb", "quadrupole_coupling_size_MHz": 84.0, "highest_NQR_line_MHz": 13.8}, "Nb2": {"Vzz_1e21_V_per_m2": 2.47, "asymmetry": 0.01, "Vzz_axis": "along its bonds to Nb and Ta", "isotope": "93Nb", "quadrupole_coupling_size_MHz": 19.1, "highest_NQR_line_MHz": 3.18}, "Nb3": {"Vzz_1e21_V_per_m2": -1.37, "asymmetry": 0.81, "Vzz_axis": "at 49° to its shortest bond (to Nb)", "isotope": "93Nb", "quadrupole_coupling_size_MHz": 10.6, "highest_NQR_line_MHz": 1.67}, "Rh": {"Vzz_1e21_V_per_m2": -3.27, "asymmetry": 0.5}}}, "structure": {"cell": {"a": 13.804, "b": 4.6, "c": 7.984, "beta": 125.34}, "sites": [["Ta", "2a", 0, 0, 0], ["Ta", "4i", 0.0858, 0, 0.4205], ["Ta", "4i", 0.1661, 0, 0.8376], ["Nb", "2d", 0, 0.5, 0.5], ["Nb", "4i", 0.2497, 0, 0.2574], ["Nb", "4i", 0.4177, 0, 0.0873], ["Rh", "4i", 0.3337, 0, 0.6689]], "relaxed_in": "r²SCAN", "starting_structure": "a calculated one from the Alexandria database"}, "ground_state": {"method": "r²SCAN", "program": "dft", "energy_above_hull_meV_per_atom": 50, "magnetic_order": "none"}, "notes_on_the_results": {"notes": ["At Nb3, a coarser mesh of k-points changes the gradient by 6%.", "By Löwdin's projections, Nb1's d orbitals hold 4.46 electrons, and dxy + dx²−y² − (dxz + dyz)/2 − dz² is −0.01, with z along the axis of Vzz; Nb2's d orbitals hold 4.28 electrons, and dxy + dx²−y² − (dxz + dyz)/2 − dz² is −0.12, with z along the axis of Vzz; Nb3's d orbitals hold 4.34 electrons, and dxy + dx²−y² − (dxz + dyz)/2 − dz² is +0.13, with z along the axis of Vzz. These counts move charge from anions to cations, so they compare only between sites with like neighbours, and to about 0.03 electron. A positive imbalance makes Vzz more positive, but uneven p orbitals, which aren't counted, often outweigh it.", "At Ta1, Ta2, Ta3 and Rh, a coarser mesh of k-points may change the gradient by up to a quarter, or by 0.04 × 10²¹ V/m² where it is small.", "Where the asymmetry is near 1, Vzz's sign and axis say little."]}, "run_times": {"this_property": ["r²SCAN single point with electric field gradients, 2 runs (12 atoms): 13 s (480 k-points) and 18 s (864 k-points) on 16 vCPUs (AMD EPYC).", "r²SCAN single point (12 atoms, 480 k-points): 20 s on 16 vCPUs (AMD EPYC).", "Together these used 14 vCPU-minutes."]}}